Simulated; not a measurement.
{"formula": "Bi4(P2Se6)3", "space_group": "P-1", "property": "band gap under pressure", "method": {"name": "r²SCAN+rVV10, from cells of slightly less and more volume with the shape and atoms relaxed, at 0 K", "program": "dft", "known_error": "In our tests of r²SCAN on nine mostly stiff crystals without moments, the gap's dE/d ln V was on average 1.0 eV from the measured one and its dE/dP 7 meV per GPa, though a soft crystal's error per GPa can be many times that."}, "notes": ["The slopes leave out spin–orbit coupling, which can change them.", "The remaining notes are on the crystal's structure and ground state.", "Without spin–orbit coupling, the gap in r²SCAN+rVV10 of a compound of Pb, Bi or Po can be far wider than the real one, as it is in PbTe and Bi₂Te₃.", "With spin–orbit coupling a gap in r²SCAN+rVV10 is usually too narrow, so it needn't be nearer the real one than the gap without."], "caution": "The crystal's structure or ground state is in some doubt; see the notes after the results.", "structure": {"cell": {"a": 6.796, "b": 12.261, "c": 17.899, "alpha": 93.81, "beta": 90.43, "gamma": 91.58}, "sites": [["Bi", "2i", 0.0211, 0.1001, 0.1128], ["Bi", "2i", 0.0664, 0.4673, 0.8108], ["Bi", "2i", 0.4317, 0.9721, 0.3103], ["Bi", "2i", 0.4704, 0.6053, 0.6158], ["P", "2i", 0.0525, 0.1647, 0.7716], ["P", "2i", 0.0611, 0.4894, 0.4423], ["P", "2i", 0.0732, 0.8248, 0.113], ["P", "2i", 0.4278, 0.4131, 0.1512], ["P", "2i", 0.4308, 0.0792, 0.4872], ["P", "2i", 0.4523, 0.7468, 0.8197], ["Se", "2i", 0.1168, 0.9888, 0.7494], ["Se", "2i", 0.1203, 0.3179, 0.4193], ["Se", "2i", 0.1432, 0.6553, 0.0835], ["Se", "2i", 0.155, 0.3782, 0.0861], ["Se", "2i", 0.1593, 0.4362, 0.6271], ["Se", "2i", 0.1725, 0.7771, 0.3009], ["Se", "2i", 0.1651, 0.0294, 0.4216], ["Se", "2i", 0.1677, 0.1043, 0.9519], ["Se", "2i", 0.1986, 0.7008, 0.7463], ["Se", "2i", 0.3009, 0.1887, 0.244], ["Se", "2i", 0.3144, 0.2706, 0.779], ["Se", "2i", 0.3273, 0.9396, 0.114], ["Se", "2i", 0.3344, 0.5949, 0.446], ["Se", "2i", 0.3514, 0.8501, 0.5869], ["Se", "2i", 0.3552, 0.5102, 0.9203], ["Se", "2i", 0.3643, 0.1668, 0.5938], ["Se", "2i", 0.3753, 0.5095, 0.258], ["Se", "2i", 0.3886, 0.8322, 0.9267]], "relaxed_in": "r²SCAN+rVV10", "starting_structure": "a measured one from the Crystallography Open Database"}, "values": {"gap_slope_with_pressure_meV_per_GPa": -62.0, "gap_slope_with_log_volume_eV": 1.51, "least_direct_gap_slope_with_log_volume_eV": 1.53, "hydrostatic_bulk_modulus_GPa": 24.3}, "ground_state": {"method": "r²SCAN+rVV10", "program": "dft", "energy_above_hull_meV_per_atom": 0, "band_gap_eV": 1.64, "band_gap_with_spin_orbit_eV": 1.25, "magnetic_order": "none"}, "notes_on_the_results": {"notes": ["With 2% less and more volume (steps of 0.02 in ln V), and the shape and atoms relaxed, the pressure changes by +0.52 and −0.45 GPa, which is a bulk modulus of 24.3 GPa. Each 1% of volume changes a by 0.29%, b by 0.34% and c by 0.37%, and the angles too.", "The r²SCAN+rVV10 gap changes by −30 meV when squeezed and by +30 meV when stretched, so dE/d ln V is 1.51 eV and dE/dP is −62.0 meV per GPa.", "The least direct gap changes by −29 meV when squeezed and by +32 meV when stretched, so its dE/d ln V is 1.53 eV and its dE/dP is −62.8 meV per GPa.", "The remaining notes are on the crystal's structure and ground state.", "The ground state's band edges weren't searched for again with spin–orbit coupling, so its gap with that may be too wide."]}, "run_times": {"this_property": ["r²SCAN+rVV10 relaxation in a fixed cell, 9 runs (56 atoms, 30 k-points): from 2.2 min (7 steps) to 9.1 min (8 steps) on 16 vCPUs, summing to 47 min.", "r²SCAN+rVV10 single point with band energies, 3 runs (56 atoms, 6 k-points, bands at 42 k-points): 38 to 91 s each on 16 vCPUs, summing to 2.8 min.", "Together these used 13 vCPU-hours."]}}